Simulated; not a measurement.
{"formula": "Y3PtGa3Si2", "space_group": "P-62m", "property": "Bader charges", "method": {"name": "r²SCAN, with Bader's analysis of the density", "program": "our DFT code", "known_error": "In our tests on over 100 crystals, our DFT code's and VASP's mean charges of an element differed by 0.01 e in the median, and by about 0.3 e at most, in perchlorates, where our DFT code's match a calculation with all the electrons."}, "notes": ["A Bader charge is not an oxidation state: in a salt it's usually smaller, and in an alloy it also counts how the atoms share the space.", "Our own script averages the atoms' charges, and gives any maximum of the density on a bond between two like atoms of a non-metal or metalloid to those atoms.", "Electrons between the atoms, as in an electride, count as an atom's unless the density has a maximum there.", "The values leave out spin–orbit coupling."], "values": {"mean_charges_e": {"Y": 1.6, "Pt": -1.68, "Ga": -0.03, "Si": -1.51}, "mean_basin_volumes_Å3": {"Y": 15.5, "Pt": 24.9, "Ga": 17.4, "Si": 25.0}}, "structure": {"cell": {"a": 6.904, "c": 4.205}, "sites": [["Y", "3f", 0.4158, 0, 0], ["Pt", "1a", 0, 0, 0], ["Ga", "3g", 0.76, 0, 0.5], ["Si", "2d", "1/3", "2/3", 0.5]], "relaxed_in": "r²SCAN", "starting_structure": "a calculated one from the Alexandria database"}, "ground_state": {"method": "r²SCAN", "program": "our DFT code", "energy_above_hull_meV_per_atom": 102, "magnetic_order": "none"}, "run_times": {"this_property": ["Our DFT code, r²SCAN single point with Bader charges (9 atoms, 588 k-points): 29 s on 4 vCPUs (AMD EPYC)."]}}